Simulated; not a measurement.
{"formula": "K2CeAcTe4", "space_group": "P2/m", "property": "effective masses", "method": {"name": "r²SCAN+rVV10 without spin–orbit coupling or phonons, as the bare bands' conductivity masses, averaged over each edge's carriers at 300 K", "program": "The DFT code and BoltzTraP2 26.3.1"}, "notes": ["A carrier's mass is the harmonic mean over directions.", "The distance to the next band is the least at one k-point, among the states within 0.1 eV of the edge.", "Spin–orbit coupling on its heavy atoms can change the masses markedly.", "The moments are held in their order, which a real crystal may have lost at 300 K. Another order, even of nearly the same energy, can halve or double a heavy mass.", "Values are capped at 50 mₑ. A heavier mass is only rough, and the interpolation's noise can make it far too light.", "The remaining notes are on the crystal's structure and ground state.", "r²SCAN leaves the 4f electron of trivalent Ce at the Fermi level, which can make an insulator a metal. A partly filled 4f shell has several states in r²SCAN, and a calculation can end in one that is up to 0.1 eV per atom above the lowest.", "r²SCAN+rVV10 can choose the wrong magnetic order, or give one to a crystal that really has none."], "caution": "Some of these results are doubtful; see the notes after them.", "structure": {"cell": {"a": 8.201, "b": 4.734, "c": 8.538, "beta": 108.67}, "sites": [["K", "1a", 0, 0, 0], ["K", "1e", 0.5, 0.5, 0], ["Ce", "1f", 0, 0.5, 0.5], ["Ac", "1g", 0.5, 0, 0.5], ["Te", "2m", 0.2317, 0, 0.7203], ["Te", "2n", 0.2494, 0.5, 0.2743]], "relaxed_in": "r²SCAN+rVV10", "starting_structure": "a calculated one from the Alexandria database"}, "values": {"electron_mass_mₑ": 30, "electron_masses_by_direction_mₑ": {"along b": 13, "along a": "over 50", "normal to the ab plane": "over 50"}, "electron_density_of_states_mass_mₑ": 16, "effective_density_of_conduction_states_at_300_K_per_cm3": 1.7e+21, "distance_to_the_next_conduction_band_of_its_spin_eV": 0.0, "hole_mass_mₑ": "over 50", "hole_masses_by_direction_mₑ": {"at 16° from c": "over 50", "at 16° from the normal to the bc plane": "over 50", "along b": "over 50"}, "hole_density_of_states_mass_mₑ": 24, "effective_density_of_valence_states_at_300_K_per_cm3": 3e+21, "distance_to_the_next_valence_band_of_its_spin_eV": 0.77}, "ground_state": {"method": "r²SCAN+rVV10", "program": "dft", "energy_above_hull_meV_per_atom": 4, "magnetic_order": "antiferromagnetic"}, "notes_on_the_results": {"notes": ["Electrons: 13.2 mₑ along b, 50 along a and 190 normal to the ab plane, with a harmonic mean of 29.6. Their density-of-states mass, with all bands and valleys, is 16.3 mₑ. At the edge's own wavevector, the next band of its spin lies 0.04 eV higher. Among the states within 0.1 eV of the edge, that vertical distance falls to zero.", "Holes: 6700 mₑ at 16° from c, 16000 at 16° from the normal to the bc plane and 21000 along b, with a harmonic mean of 12000. Their density-of-states mass, with all bands and valleys, is 24.1 mₑ. At the edge's own wavevector, the next band of its spin lies 0.94 eV lower. Among the states within 0.1 eV of the edge, that vertical distance falls to about 0.77 eV.", "The gap of these bands, 1.07 eV, is well under HSE06's, 2.36, so their edges may be other states than the real ones, or have other shapes.", "The conduction band may be cerium's 4f, which r²SCAN misplaces.", "The magnetic cell is twice as large as the crystal's primitive cell. That folds the bands, so the next band can be the same one, brought from another wavevector.", "A check of the slopes at some points suggests that the interpolation makes the electrons about 8% too heavy.", "The remaining notes are on the crystal's structure and ground state.", "Beside the open 4f shell of trivalent Ce, the gap in r²SCAN+rVV10 usually opens at the 4f levels, and one of this size was typically a third of HSE06's in our tests."], "on_the_method": {"known_error": "We have no test on magnets or on bands as narrow as its electrons' and holes', whose masses depend strongly on the functional, and whose real carriers often hop as small polarons."}}, "run_times": {"this_property": ["r²SCAN+rVV10 single point with band energies, 5 runs (16 atoms, 60 k-points, spin-polarised): from 2.0 min (bands at 32 k-points) to 8.6 min (bands at 320 k-points) on 16 vCPUs (Intel Xeon), summing to 24 min.", "BoltzTraP2, band interpolation and Boltzmann transport (16 atoms, 12 bands, 203 irreducible k-points): 4 s on 4 vCPUs (AMD EPYC).", "Together these used 6.3 vCPU-hours."]}}